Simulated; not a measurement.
{"formula": "HfZrAgAu", "space_group": "P4mm", "property": "Bader charges", "method": {"name": "r²SCAN, with Bader's analysis of an all-electron density by linearised augmented plane waves (LAPW), on the structure that was relaxed by PAW", "program": "The DFT code, after a first analysis in the DFT code", "known_error": "LAPW is used since a first analysis by PAW showed a very flat density between the atoms. There a small change of the density can create, remove or multiply the electrons outside the atoms, and the DFT code warns that even a small error or strain can change an atom's charge by over 1 e. We give no figure for LAPW's own error, and these values are for one functional, one volume and one k-mesh, and for its default basis. A larger basis can still change or remove a faint maximum."}, "notes": ["A Bader charge is not an oxidation state: in a salt it's usually smaller, and in an alloy it also counts how the atoms share the space.", "Our own script averages the atoms' charges, and gives any maximum of the density on a bond between two like atoms of a non-metal or metalloid to those atoms.", "Electrons between the atoms, as in an electride, count as an atom's unless the density has a maximum there.", "The values leave out spin–orbit coupling."], "structure": {"cell": {"a": 3.481, "c": 6.474}, "sites": [["Hf", "1a", 0, 0, 0], ["Zr", "1b", 0.5, 0.5, 0.2927], ["Ag", "1a", 0, 0, 0.5352], ["Au", "1b", 0.5, 0.5, 0.7754]], "relaxed_in": "r²SCAN", "starting_structure": "a calculated one from the Alexandria database"}, "values": {"mean_charges_e": {"Hf": 0.95, "Zr": 1.02, "Ag": -0.64, "Au": -1.2}, "mean_basin_volumes_Å3": {"Hf": 17.6, "Zr": 17.2, "Ag": 20.0, "Au": 23.0}, "electrons_outside_the_atoms_per_formula_unit": 0.13}, "ground_state": {"method": "r²SCAN", "program": "dft", "energy_above_hull_meV_per_atom": 0, "magnetic_order": "none"}, "notes_on_the_results": {"notes": ["The density has maxima away from the nuclei, whose 0.13 electrons per formula unit belong to no atom.", "Those maxima are faint: on the way to a nearby nucleus the density falls by at most 0.19%. The charges of a formula unit's atoms add up to the electrons outside the atoms, and so depend on them too.", "No other run in this record confirms LAPW's figures."]}, "run_times": {"this_property": ["r²SCAN single point with Bader charges (4 atoms, 2,700 k-points): 38 s on 4 vCPUs (AMD EPYC).", "r²SCAN all-electron LAPW single point with Bader charges (4 atoms, 2,700 k-points): 3.3 min on 4 vCPUs (Intel Xeon).", "Together these used 16 vCPU-minutes."]}}